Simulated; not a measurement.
{"formula": "Tm2Cu2O5", "space_group": "Pna2_1", "property": "orbital make-up of the electronic states", "method": {"name": "r²SCAN+U (U = 3 eV on Cu), with Löwdin's projections of the states", "program": "our DFT code", "known_error": "In our tests on eleven compounds of Cr to Ni, VASP's U, which acts on other orbitals than our DFT code's, gave the d states 1 to 9 points more of the valence edge, in one made the lowest empty state another band's, and moved the d states' centre up by up to 0.4 eV and the anion's p down by up to 0.6 in the five where those were compared, while another choice of orbitals often changes a share by 10 to 60% of itself."}, "notes": ["Our DFT code projects the states on free atoms' orbitals, made orthogonal by Löwdin's method, and our own script averages over energy, so counts and shares are approximate.", "A shell's centre is the mean energy of the middle 80% of its filled states, over all its element's atoms, and its marks are the means around their 10% and 90% points. Its count includes its share of the bonds, so a formally empty shell has one too.", "What a shell has below the lowest energy that is counted, as in the 2s bands of N, O and F, is left out, so its count can be short.", "Energies are from the valence-band top, and states are counted down to −12 eV. A shell may have gaps between its marks, so its centre is a mean and needn't be a level. Weight in a distant band can pull a mark far out, and the centre too.", "The U lowers the filled states of the shell that it acts on and raises the empty ones, so these figures depend on its size.", "The shares of the highest filled and the lowest empty state are means over any states that are degenerate with them. Those within 0.3 eV can differ, since a flatter band nearby can outweigh that state.", "The rest of the states lies in shells that aren't named, such as most elements' outer s, or in no orbital, as between the atoms. Most metals' empty p shells aren't projected on, so their neighbours' counts and shares take in part of that weight.", "The d shell of Tm is wide enough to take in part of the neighbours' states, so its weight in the filled states can be too high.", "The remaining notes are on the crystal's structure and ground state.", "Tm is calculated as trivalent, with its 4f electrons held in the core, so their moment and levels are left out. Its PAW file is pslibrary's, regenerated with an added f projector that was set by agreement with VASP.", "Tm's empty 4f level may really lie below the conduction band, and narrow the gap.", "In our tests on ten oxides and oxychlorides of divalent Cu, the gap in r²SCAN with a U missed measured ones by 0.4 eV on average, and was from 1.0 too narrow to 0.4 too wide.", "r²SCAN+U can choose the wrong magnetic order, or give one to a crystal that really has none."], "caution": "The crystal's structure or ground state is in some doubt; see the notes after the results.", "structure": {"cell": {"a": 10.7, "b": 3.417, "c": 12.334}, "sites": [["Tm", "4a", 0.0426, 0.22, 0], ["Tm", "4a", 0.2077, 0.2202, 0.3296], ["Cu", "4a", 0.0108, 0.3414, 0.7171], ["Cu", "4a", 0.2387, 0.1542, 0.6131], ["O", "4a", 0.0714, 0.2794, 0.5661], ["O", "4a", 0.0764, 0.7259, 0.357], ["O", "4a", 0.1248, 0.3195, 0.1649], ["O", "4a", 0.1738, 0.7209, 0.9732], ["O", "4a", 0.1781, 0.2158, 0.7644]], "relaxed_in": "r²SCAN+U (U = 3 eV on Cu)", "starting_structure": "a measured one from the Crystallography Open Database"}, "values": {"filled_shells": {"Tm 5d": {"electrons_per_atom": 1.2, "centre_eV": -3.27, "lower_mark_eV": -5.1, "upper_mark_eV": -1.5}, "Cu 3d": {"electrons_per_atom": 9.2, "centre_eV": -3.47, "lower_mark_eV": -5.4, "upper_mark_eV": -1.4}, "O 2p": {"electrons_per_atom": 5.0, "centre_eV": -2.61, "lower_mark_eV": -4.9, "upper_mark_eV": -0.8}}, "shares_within_0.3_eV_of_the_valence_band_top_percent": {"O 2p": 74, "Cu 3d": 21, "Tm 5d": 2, "the rest": 3}, "shares_within_0.3_eV_of_the_conduction_band_bottom_percent": {"Cu 3d": 61, "O 2p": 30, "Tm 5d": 4, "the rest": 5}, "shares_of_the_highest_filled_state_percent": {"O 2p": 75, "Cu 3d": 21, "Tm 5d": 1, "the rest": 3}, "shares_of_the_lowest_empty_state_percent": {"Cu 3d": 62, "O 2p": 26, "Tm 5d": 5, "the rest": 7}}, "ground_state": {"method": "r²SCAN+U", "program": "our DFT code", "energy_above_hull_meV_per_atom": 17, "magnetic_order_without_4f_moments": "antiferromagnetic"}, "notes_on_the_results": {"notes": ["The remaining notes are on the crystal's structure and ground state.", "The electrons with a U may settle in several states, and this is the lowest that a search found in this cell."]}, "run_times": {"this_property": ["Our DFT code, r²SCAN+U single point with density of states (36 atoms, 72 k-points, 480-point k-mesh for the density of states, spin-polarised): 8.9 min on 16 vCPUs (AMD EPYC)."]}}